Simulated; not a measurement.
{"formula": "Ba2Gd2O5", "space_group": "P4mm", "property": "relaxed structure and formation energy", "method": {"name": "r²SCAN", "program": "dft", "known_error": "On oxides and halides in our tests, it missed measured formation enthalpies by 0.07 eV per atom and volumes by 1% on average. Its competing phases and elements may have used any of our builds. Put on one zero, their energies agreed within 0.13 meV per atom in nine of ten, but about one magnetic run in fifty ended in another state."}, "notes": ["A learned potential took the relaxation's first steps, and DFT finished it. No distortion of lower symmetry was looked for, except any that an order of spins or orbitals brings, so the crystal may be unstable against one.", "The hull is built from a list of measured and predicted phases of these elements, in the same method. Most of those were relaxed by a learned potential and then loosely by DFT, which in a few left the potential's cell as it was.", "A label such as Ba1 counts that element's sites, in the structure's order.", "The formation energy is relative to bcc Ba, ferromagnetic hcp Gd and O₂ molecules.", "Its gap is called direct or indirect in the zone of the magnetic cell, which is twice as large as the crystal's primitive cell and folds its bands.", "The gap in r²SCAN is typically 20 to 30% too narrow, by our tests.", "r²SCAN can choose the wrong magnetic order, or give one to a crystal that really has none."], "values": {"formation_energy_eV_per_atom": -3.214, "energy_above_hull_meV_per_atom": 105, "cohesive_energy_eV_per_atom": 6.14, "band_gap_eV": 2.72, "gap_is_direct": true, "least_direct_gap_eV": 2.72, "density_g_per_cm3": 6.52, "volume_Å3_per_atom": 18.92, "magnetic_order": "antiferromagnetic", "kind_of_order_is_decided_in_this_method": true, "net_moment_μB_per_formula_unit": 0.0, "dimensions_of_bonding": 3, "is_polar": true, "nearest_neighbours_Å": {"Gd–O": 2.15, "Ba–O": 2.66}, "neighbours": {"Ba1": "8 O (4 at 2.88 and 4 at 3.18 Å)", "Ba2": "8 O (4 at 2.66 and 4 at 3.07 Å) [BaO₈ cube]", "Gd1": "5 O (1 at 2.15 and 4 at 2.23 Å) [GdO₅ square pyramid]", "Gd2": "5 O (1 at 2.16 and 4 at 2.30 Å) [GdO₅ square pyramid]", "O1 and O2": "2 Gd at 2.15 to 2.23 Å (173 to 180° apart) and 4 Ba at 2.88 to 3.18 Å", "O3": "2 Gd at 2.30 Å (151° apart) and 2 Ba at 2.66 Å"}, "shortest_distances_of_other_pairs_Å": {"Ba–Gd": 3.58, "Ba–Ba": 3.95}, "lowest_mixture_of_other_formulas": [{"formula": "BaGd2O4", "space_group": "Pnma", "share_of_atoms": 0.778, "formation_energy_eV_per_atom": -3.479, "structure_is_from": "the Materials Project"}, {"formula": "BaO", "space_group": "Fm-3m", "share_of_atoms": 0.222, "formation_energy_eV_per_atom": -2.759, "structure_is_from": "the Materials Project"}], "energy_above_that_mixture_meV_per_atom": 105}, "structure": {"cell": {"a": 4.452, "c": 8.591}, "sites": [["Ba", "1a", 0, 0, 0], ["Ba", "1a", 0, 0, 0.4594], ["Gd", "1b", 0.5, 0.5, 0.1974], ["Gd", "1b", 0.5, 0.5, 0.6958], ["O", "1b", 0.5, 0.5, 0.9467], ["O", "2c", 0.5, 0, 0.2131], ["O", "2c", 0.5, 0, 0.6284]], "relaxed_in": "r²SCAN", "before_relaxation": {"source": "a calculated one from the Alexandria database", "space_group": "P4mm", "cell": {"a": 4.484, "c": 8.737}, "sites": [["Ba", "1a", 0, 0, 0], ["Ba", "1a", 0, 0, 0.4604], ["Gd", "1b", 0.5, 0.5, 0.1929], ["Gd", "1b", 0.5, 0.5, 0.6958], ["O", "1b", 0.5, 0.5, 0.9446], ["O", "2c", 0.5, 0, 0.2106], ["O", "2c", 0.5, 0, 0.6286]]}}, "notes_on_the_results": {"notes": ["Through its 8 O, Ba1 shares faces with 5 Ba and 4 Gd, and corners with 8 Ba and 4 Gd. Through its 8 O, Ba2 shares a face with 1 Ba, edges with 4 Ba and 8 Gd, and corners with 4 Ba. Through its 5 O, Gd1 shares faces with 4 Ba, edges with 4 Ba, and corners with 5 Gd (Gd–O–Gd 173 to 180°). Through its 5 O, Gd2 shares edges with 4 Ba, and corners with 4 Ba and 5 Gd (Gd–O–Gd 151 to 180°).", "Another structure of this formula, one built by analogy in space group Pbam, lies 55 meV per atom below the crystal. That structure has a formation energy of −3.270 eV per atom and 18.5 Å³ per atom, and is listed with 18 atoms in its primitive cell. On its own mesh of k-points, that structure's gap is 3.3 eV in r²SCAN (a full calculation may find another magnetic order, and a gap that differs by about 1 eV)."]}, "run_times": {"relaxation_and_ground_state": ["The learned potential PET-OMat, first guess at the structure, which DFT may not use (9 atoms): 8 s on 4 vCPUs (AMD EPYC).", "r²SCAN single point, 17 runs (spin-polarised): from 9 s (9 atoms, 75 k-points, light settings) to 49 s (18 atoms, 108 k-points) on 4 vCPUs (AMD EPYC), summing to 4.8 min.", "r²SCAN relaxation (9 atoms, 75 k-points, spin-polarised, 6 steps): 20 s on 4 vCPUs (AMD EPYC).", "r²SCAN single point with band energies, 6 runs (18 atoms, 108 k-points, spin-polarised): from 11 s (bands at 4 k-points) to 23 s (bands at 42 k-points) on 16 vCPUs (AMD EPYC), summing to 80 s.", "Together these used 43 vCPU-minutes."]}}